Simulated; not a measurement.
{"formula": "Cr2S3", "space_group": "R-3c", "property": "magnetocrystalline anisotropy and orbital moments", "method": {"name": "r²SCAN with spin–orbit coupling, in the projected form, by second variation, without the spins' canting", "program": "dft", "known_error": "On insulators with first-row d³ or high-spin d⁵ ions in our tests, it missed the measured anisotropy by up to 0.35 meV per magnetic atom. On eight of those in the DFT code, second variation missed by up to 0.13 meV, which was half of that crystal's measured value, and gave the wrong sign for one with a tiny anisotropy. r²SCAN has no unique form for spins that can tilt. On 60 random magnets with small cells, in the DFT code but with older PAW data and coarser k-meshes, the spin–orbit part in its multicollinear form, which we trust less, differed from the projected form's by a median of 21%, and had the other sign for 6."}, "notes": ["The anisotropy is for 0 K, and includes the dipolar energy. We haven't tested the orbital moments against measurements.", "The remaining notes are on the crystal's structure and ground state.", "r²SCAN can choose the wrong magnetic order, or give one to a crystal that really has none."], "caution": "Some of these results are doubtful; see the notes after them.", "values": {"anisotropy_constant_MJ_per_m3": -0.05, "anisotropy_energy_meV_per_magnetic_atom": -0.013, "easy_plane_at_right_angles_to": "c", "direction_is_clear_of_the_known_error": false, "spin_magnetisation_T": 0.82, "orbital_moments_μB": {"spins along c": {"Cr": -0.015}, "spins along a": {"Cr": -0.015}}}, "structure": {"cell": {"a": 6.036, "c": 16.265}, "sites": [["Cr", "12c", 0, 0, 0.1536], ["S", "18e", 0.3065, 0, 0.25]], "relaxed_in": "r²SCAN", "starting_structure": "a guess, made by putting other elements into a known structure and scaling its cell"}, "ground_state": {"method": "r²SCAN", "program": "dft", "energy_above_hull_meV_per_atom": 7, "magnetic_order": "ferromagnetic"}, "notes_on_the_results": {"notes": ["Spin–orbit coupling is added to the collinear state by second variation. In r²SCAN the spin moments within atomic spheres are Cr 2.78, S −0.09 μB. Without spin–orbit coupling, and on a rough k-mesh, the gap is about 1.0 eV.", "The spins come out lying in the plane at right angles to c. Along c they cost 0.0135 meV per magnetic atom more, so K = −0.050 MJ/m³. K is less than semilocal functionals usually miss by in an insulator, so which direction is easier isn't settled.", "In meV per magnetic atom, the energy along a less that along c is made of −0.0173 from spin–orbit coupling in second variation and +0.0038 from the dipolar fields between the atoms (without a sample's shape). Half the change in each element's spin–orbit energy is Cr −0.0194, S +0.0020. That splits what two elements cause together equally between them, and would add up to the first part if second order were exact.", "Orbital moments are means over a site's atoms, projected on orthogonalised (Löwdin) atomic orbitals, in second variation, and positive where parallel to the atom's spin.", "The anisotropy field 2|K|/M would be 0.155 T, but no field, magnetic hardness or energy product is given as a value, since K's sign isn't settled.", "The dipolar part is summed over the spin density of the run without spin–orbit coupling. It leaves out each atom's field on itself, taking an atom to be all the points that lie nearest to it. With touching spheres as the atoms, it would be +0.0041 meV per magnetic atom, in place of +0.0038.", "In its projected form, r²SCAN sees the spin density only along the direction that is being tested, so a tilt of the spins away from that direction has no exchange field. Symmetry lets the spins cant when they lie along some of these directions. The projected form leaves out the energy of that canting, which can exceed the whole anisotropy, and reverse its sign. Second variation in the multicollinear form, which includes canting but can also give an ion a false anisotropy, above all one of spin ½, would make the whole energy along a less that along c −0.0147 meV per magnetic atom, in place of −0.0135.", "The finest k-mesh has 864 points, with a smearing of 0.05 eV. The directions are compared by their free energies at that smearing. The PAW data and the cutoff, of 528 eV, are the defaults of the DFT code.", "The remaining notes are on the crystal's structure and ground state.", "The crystal lies 7 meV per atom above another structure of this formula, a measured one (COD 9007441) in space group R-3.", "Without a U, the gap in r²SCAN of a compound with moments on an open d shell can be several times too narrow."]}, "run_times": {"this_property": ["r²SCAN single point (10 atoms, 108 k-points, spin-polarised): 10 s on 4 vCPUs (Intel Xeon).", "NumPy and SciPy, dipolar sum over the spin density: 6 s on 4 vCPUs (Intel Xeon).", "r²SCAN single point with force-theorem magnetic anisotropy, continued from the converged state, 2 runs (10 atoms, 108 k-points, 864-point k-mesh for the non-self-consistent bands, spin-polarised): 78 s to 1.7 min each on 4 vCPUs (Intel Xeon).", "Together these used 13 vCPU-minutes."]}}